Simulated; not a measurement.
{"material": "amorphous La₈₅Al₁₅ oxide", "nominal_atomic_percent": {"Al": 6.0, "La": 34.0, "O": 60.0}, "how_its_cells_were_made": "The learned potential PET-MAD-S 1.6 cooled 6 melts of about 100 atoms (starting temperature 3700 to 4000 K) at 82 to 89 K/ps, with its pressure corrected to DFT's, to 45% of their starting temperature, and then to 300 K in a few ps. VASP, in r²SCAN+rVV10 without spin, then relaxed each glass's atoms and volume at 0 K. Springs kept the hot anions from pairing. So fast a quench leaves more disorder than a real glass has, and the composition may really crystallise or unmix.", "cell": "Number 1 of 6. One cell's values scatter about the glass's.", "atoms_in_the_cell": {"Al": 6, "La": 34, "O": 60}, "structure": {"method": "A learned potential's quench, last relaxed in r²SCAN+rVV10 by our DFT code.", "cubic_cell_side_angstrom": 11.889, "positions_angstrom": {"Al": [[0.84, 4.02, 9.01], [5.85, 5.81, 11.19], [4.71, 1.73, 0.66], [6.48, 1.2, 3.38], [5.87, 8.62, 10.18], [2.26, 5.65, 6.85]], "La": [[1.23, 2.05, 1.8], [7.45, 11.29, 0.39], [10.72, 11.15, 10.61], [3.75, 8.24, 1.1], [0.5, 2.69, 5.25], [8.76, 5.46, 9.69], [6.9, 3.88, 1.52], [4.94, 4.67, 8.15], [5.21, 1.13, 7.05], [10.81, 10.7, 5.31], [7.96, 7.9, 0.71], [5.51, 6.99, 3.6], [6.65, 10.11, 4.47], [9.57, 1.2, 2.5], [7.95, 10.84, 8.02], [4.32, 9.46, 7.32], [3.3, 11.18, 3.39], [10.89, 2.84, 11.18], [11.4, 8.52, 8.04], [1.27, 5.66, 2.81], [10.73, 5.4, 6.52], [7.05, 2.17, 10.14], [7.53, 3.98, 5.47], [2.46, 7.22, 9.54], [11.6, 6.51, 11.76], [9.95, 1.84, 7.78], [0.02, 10.01, 1.79], [4.03, 3.27, 4.1], [9.9, 7.44, 3.83], [3.35, 11.23, 10.92], [7.59, 7.47, 6.95], [2.85, 4.27, 11.65], [1.76, 8.4, 5.17], [1.27, 11.82, 8.12]], "O": [[5.8, 6.32, 1.0], [6.0, 4.72, 3.62], [1.06, 10.24, 3.82], [2.29, 1.6, 3.94], [0.12, 3.44, 7.53], [5.3, 0.68, 4.55], [10.26, 10.89, 3.15], [11.6, 7.67, 2.08], [10.45, 10.71, 8.17], [2.18, 6.58, 0.06], [4.09, 8.81, 10.12], [0.85, 6.68, 7.03], [6.48, 9.09, 8.62], [5.25, 3.37, 6.13], [4.98, 3.35, 0.12], [2.48, 10.13, 1.17], [3.54, 9.94, 5.23], [9.63, 6.99, 8.04], [5.88, 8.1, 5.56], [11.45, 5.65, 4.33], [8.38, 11.85, 10.21], [5.42, 1.97, 2.24], [5.56, 0.59, 11.51], [1.55, 9.59, 7.31], [6.03, 10.88, 6.66], [6.77, 7.11, 10.4], [11.26, 1.24, 9.56], [1.22, 11.0, 10.22], [3.01, 7.2, 3.18], [0.34, 4.29, 0.86], [3.6, 11.61, 8.42], [4.98, 9.4, 2.74], [11.24, 8.45, 5.46], [8.58, 9.71, 5.88], [7.72, 2.42, 3.64], [0.33, 8.03, 10.12], [6.22, 9.42, 11.69], [3.55, 6.85, 7.17], [7.69, 7.96, 3.0], [11.25, 0.73, 0.73], [9.43, 9.76, 0.3], [6.98, 4.5, 10.91], [5.15, 2.59, 8.91], [9.17, 3.19, 9.55], [8.34, 2.15, 0.64], [11.45, 4.99, 9.83], [7.15, 5.26, 7.69], [1.38, 3.02, 10.35], [11.37, 2.34, 3.28], [7.52, 1.26, 7.71], [2.32, 4.87, 8.48], [4.33, 5.73, 10.32], [3.09, 1.13, 0.67], [9.72, 3.33, 6.01], [8.65, 6.1, 5.32], [11.73, 0.76, 6.3], [7.38, 11.73, 2.76], [2.74, 3.93, 2.22], [9.29, 6.16, 0.04], [2.31, 4.6, 5.42]]}}, "density": {"method": "The volume that VASP's r²SCAN+rVV10 gave after the learned potential's quench.", "known_error": "It was 4% from the measured density (root mean square) in 45 oxide glasses and dense films.", "g_per_cm3": 5.78}, "thermal_conductivity": {"method": "Calculated by the harmonic theory of Allen and Feldman, in r²SCAN+rVV10 without spin, by our plane-wave PAW DFT code. That relaxed the cell's atoms again at its volume, to 0.003 eV/Å, and found its force constants by perturbation theory, at 500 eV and Γ. They were interpolated to 4×4×4 wavevectors, with the long-ranged forces of the Born charges. A mode's diffusivity sums its couplings to the others by the heat flux, and we gave that sum's delta function a Gaussian's standard deviation of 0.83 meV, which is four spacings of the lower half of the modes. The modes have Bose–Einstein statistics, and the structure is frozen at every temperature. Anharmonicity, the long free paths of sound waves, any electrons' heat and a film's interfaces are left out.", "known_error": "It usually reads low, and it failed its check on films. For about 55 bulk oxide glasses at room temperature, it gave a median 0.8 of the measured value, and 0.65 to 1.1 for eight in ten. About a quarter of those were measured as diffusivities, which we multiplied by our own heat capacities. For 19 oxide and nitride films the median was 0.8 too, but that range was 0.5 to 1.6, and it predicted the changes between one laboratory's films no better than assuming none. In–Zn and In–Ga–Zn oxides read 0.45 to 0.75, and no oxide of Hf or Zr could be checked. Other temperatures are nearly unchecked, and the cold values can be much lower still, as Si₃N₄'s was at 100 K.", "cautions": ["Some of these results are doubtful; see the notes after them."], "at_300_k_w_per_m_k": 0.701, "along_x_y_and_z_at_300_k_w_per_m_k": [0.707, 0.687, 0.709], "by_temperature_w_per_m_k": {"100 K": 0.425, "150 K": 0.547, "200 K": 0.622, "250 K": 0.67, "300 K": 0.701, "400 K": 0.737, "500 K": 0.755, "600 K": 0.766}, "notes_on_the_results": {"cautions": ["In this cell, some interpolated modes away from Γ are imaginary, and are left out."]}}, "dielectric_response": {"method": "Perturbation theory in r²SCAN+rVV10 by our DFT code, on a shifted 2×2×2 mesh, with the ions' part from the harmonic modes at Γ. One soft mode can dominate that part in a cell.", "known_error": "These weren't themselves checked against measurements. In 356 oxide cells both constants were a median 2% above those of a method in VASP, whose static constant erred by about 25% against measured oxides. That one was 1.6 to 1.8 times too high for five of nine films with much La or Zr, and only 0.4 to 0.6 of the four highest measured constants, those of Nb₂O₅, SrTa₂O₆, LaLuO₃ and a bismuth borate.", "electronic_dielectric_constant": 4.05, "static_dielectric_constant": 25.1, "mean_born_charges_e": {"Al": 2.58, "La": 4.01, "O": -2.53}}, "run_times": ["r²SCAN+rVV10 relaxation, perturbation theory with a field and Allen–Feldman sums in our DFT code (100 atoms): 782 s on 16 vCPUs (AMD EPYC)."]}